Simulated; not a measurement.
{"formula": "MnIn2O4", "space_group": "Fd-3m", "property": "lattice thermal conductivity", "of": {"temperature_K": 600}, "method": {"name": "the phonons' Boltzmann equation with three-phonon, four-phonon and isotope scattering but none by spins, and wave-like tunnelling between branches, on forces from r²SCAN+U", "program": "The DFT code, phono3py 4.13 and FourPhonon 1.3, with our own scripts for the force constants", "known_error": "In our test of r²SCAN near 300 K on 44 crystals that are bonded in three dimensions, it lay typically 13% above single crystals' measured values and 50% above polycrystals', and one in ten was off by a factor of 2. None of those was a metal or a magnet, or held hydrogen."}, "notes": ["The crystal is taken as perfectly ordered, and any mixing of its elements on one kind of site, as in a solid solution, would usually lower the conductivity, and greatly if their masses differ widely.", "The conductivity is a mean over directions, for the perfect lattice as it is at 0 K, whether or not that survives to this temperature.", "The force constants were fitted to the forces in 44 randomly displaced supercells, with Born charges found by perturbation theory with PBEsol+U, on the crystal as relaxed in that, with a U of 3.9 eV on Mn.", "The forces are those of the antiferromagnetic state that was calculated, at 0 K. Heat that the spins carry is left out, and so is their scattering of phonons. That scattering would lower the lattice's part, above all where the spins are disordered. In our test at 300 K, MnF₂, MnO and MnTe, and NiO and Fe₂O₃ with a U, came out at 0.7 to 1.4 times their measured conductivities, but Cr₂O₃ at 3.4 times.", "The strongest bonds set the cubic forces' share, which says little of a loosely held atom.", "The carriers' medians are weighted by the heat that each mode carries, and that of the free path needn't be the product of the other two. These medians follow whichever modes still carry the heat, so more scattering can raise them.", "Branches are counted from the lowest at each wavevector.", "The phonons' mesh has 729 wavevectors, and a listed mode's share of the heat is that of all its equivalent wavevectors together. The modes nearest Γ also stand for the longer waves that the mesh misses, so their shares, and those of the lowest frequencies, depend on the mesh.", "Tunnelling between branches is in the conductivity, and is left out of the shares of the heat and of the medians.", "The heat capacity and the diffusivity too are the vibrations' alone.", "Wavevectors q are in the reciprocal axes of the conventional cell.", "The remaining notes are on the crystal's structure and ground state.", "In our tests on oxides of divalent Mn or Ni, the gap in r²SCAN with a U was mostly too narrow, by up to 1.8 eV.", "r²SCAN+U can choose the wrong magnetic order, or give one to a crystal that really has none."], "values": {"conductivity_W_per_m_K": 8.8, "isotopically_pure_conductivity_W_per_m_K": 8.8, "conductivity_in_100_nm_grains_W_per_m_K": 4.8, "frequency_below_which_heat_is_carried_in_100_nm_grains_cm-1": {"50%": 72, "90%": 181}, "percent_of_heat_by_the_lowest_three_branches_in_100_nm_grains": 68, "lattice_thermal_diffusivity_mm2_per_s": 3.0, "isochoric_heat_capacity_MJ_per_m3_K": 2.95, "heat_carriers": {"median_free_path_nm": 92, "median_speed_km_per_s": 2.9, "median_lifetime_ps": 23, "percent_of_heat_capacity_that_carries_half_the_heat": 0.46}, "frequency_below_which_heat_is_carried_cm-1": {"50%": 50, "90%": 132}, "percent_of_heat_by_frequency_cm-1": {"0 to 20": 11, "20 to 40": 16, "40 to 60": 32, "60 to 80": 18, "80 to 100": 7, "100 to 120": 5, "120 to 140": 3, "140 to 160": 2, "160 to 180": 1, "180 to 200": 1, "over 200": 5}, "percent_of_heat_by_branch": {"1": 27, "2": 33, "3": 21, "4": 2, "5": 2, "6": 5, "7 to 42": 10}, "modes_that_carry_the_most_heat": [{"branch": 3, "at": "q = (1/9, 1/9, 1/9)", "equivalent_wavevectors": 8, "frequency_cm-1": 44, "speed_km_per_s": 6.1, "lifetime_ps": 47, "percent_of_heat": 9.1}, {"branch": 2, "at": "q = (1/9, 1/9, 1/9)", "equivalent_wavevectors": 8, "frequency_cm-1": 20, "speed_km_per_s": 2.7, "lifetime_ps": 130, "percent_of_heat": 5.3}, {"branch": 1, "at": "q = (1/9, 1/9, 1/9)", "equivalent_wavevectors": 8, "frequency_cm-1": 20, "speed_km_per_s": 2.7, "lifetime_ps": 130, "percent_of_heat": 5.3}, {"branch": 3, "at": "q = (2/9, 0, 0)", "equivalent_wavevectors": 6, "frequency_cm-1": 47, "speed_km_per_s": 5.6, "lifetime_ps": 40, "percent_of_heat": 4.8}, {"branch": 1, "at": "q = (1/3, 1/9, 1/9)", "equivalent_wavevectors": 24, "frequency_cm-1": 40, "speed_km_per_s": 3.1, "lifetime_ps": 41, "percent_of_heat": 4.3}, {"branch": 2, "at": "q = (2/9, 0, 0)", "equivalent_wavevectors": 6, "frequency_cm-1": 26, "speed_km_per_s": 3.1, "lifetime_ps": 120, "percent_of_heat": 4.2}, {"branch": 1, "at": "q = (2/9, 0, 0)", "equivalent_wavevectors": 6, "frequency_cm-1": 26, "speed_km_per_s": 3.1, "lifetime_ps": 120, "percent_of_heat": 4.2}, {"branch": 2, "at": "q = (2/9, 2/9, 0)", "equivalent_wavevectors": 12, "frequency_cm-1": 38, "speed_km_per_s": 3.2, "lifetime_ps": 59, "percent_of_heat": 3.8}], "heat_capacity_weighted_anharmonic_linewidth_percent_of_frequency": 3.2, "cubic_forces_at_classical_thermal_displacements_percent_of_harmonic": 25, "four_phonon_percent_of_heat_carrying_phonons_scattering": 10, "tunnelling_percent_of_conductivity": 5}, "structure": {"origin_choice": 2, "cell": {"a": 9.049}, "sites": [["Mn", "8a", 0.125, 0.125, 0.125], ["In", "16d", 0.5, 0.5, 0.5], ["O", "32e", 0.2589, 0.2589, 0.2589]], "relaxed_in": "r²SCAN+U (U = 1.7 eV on Mn)", "starting_structure": "a calculated one from the Open Quantum Materials Database"}, "ground_state": {"method": "r²SCAN+U", "program": "dft", "energy_above_hull_meV_per_atom": 0, "magnetic_order": "antiferromagnetic"}, "notes_on_the_results": {"notes": ["The conductivity would be 10% higher without four-phonon scattering, and unchanged in the relaxation-time approximation.", "Our own correction for the longest sound waves, which phono3py's mesh samples poorly, gives 15% of the conductivity.", "The grains' walls are taken to scatter every phonon. The conductivity in grains includes 0.45 W/(m K) of tunnelling, which was calculated again with the walls' scattering added to the modes' widths.", "Tunnelling isn't calculated again for the mean values without four-phonon scattering and with one isotope of each element, but is held at 0.47 W/(m K).", "By the fitted force constants, the lowest optical mode at Γ is 86 cm⁻¹, with 92% of its kinetic energy on In; and the lowest mode of the waves that double the cell, at L, is 67 cm⁻¹, moving the atoms mostly across the wavevector, with 76% of its kinetic energy on In and 15% on O. A mode can be low because its atoms are heavy, so these shares needn't show which atom is held most loosely.", "A separate calculation of its harmonic spectrum, by frozen waves, found no imaginary mode at its own wavevectors."]}, "run_times": {"this_property": ["Drawing of randomly displaced supercells: 1 s on 4 vCPUs (AMD EPYC).", "r²SCAN+U single point, 48 runs (spin-polarised): from 11 s (42 atoms, 12 k-points) to 52 s (70 atoms, 12 k-points) on 16 vCPUs, summing to 22 min.", "PBEsol+U single point, 2 runs (14 atoms, spin-polarised): 11 s (4×4×4 k-mesh) and 19 s (6×6×6 k-mesh) on 4 vCPUs (AMD EPYC).", "PBEsol+U relaxation (14 atoms, 4×4×4 k-mesh, spin-polarised, 5 steps): 19 s on 4 vCPUs (AMD EPYC).", "PBEsol+U single point with band energies, 2 runs (14 atoms, 6×6×6 k-mesh, spin-polarised): 20 s (bands at 13 k-points) and 29 s (bands at 33 k-points) on 4 vCPUs (AMD EPYC).", "PBEsol+U DFPT permittivity and Born charges with their ground state (14 atoms, 5×5×5 k-mesh, 8×8×8 k-mesh for the field's response in a reduced basis, spin-polarised): 2.0 min on 16 vCPUs (AMD EPYC).", "phono3py and FourPhonon, phonon Boltzmann transport with three-phonon scattering and randomly sampled four-phonon processes, after a fit of force constants to given forces (14 atoms, 729 three-phonon q-points): 72 s on 16 vCPUs (Intel Xeon).", "Together these used 6.9 vCPU-hours."]}}